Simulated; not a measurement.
{"what": "the O 1s and Si 2p XPS lines at a defect", "defect": "interstitial H", "place": "0.0 Å into the Si from interface 2, Si(110) under SiO₂", "stack": "SiO₂ on Si(110)", "series": ["XPS lines: interstitial H in a stack of SiO₂ on Si(110), by its depth at interface 2, Si(110) under SiO₂"], "model": "The clean cell has 231 atoms and is 10.9 × 11.5 Å in the plane. It repeats 19 Å of Si and 12 Å of amorphous SiO₂, with no vacuum. In the plane the Si has r²SCAN's lattice constant (a = 5.444 Å). The film is one small, fully bonded network of about 2.3 g/cm³, which stands in for the glass. The channel's atoms with one, two and three bonds to O number 10, 1 and 0 at interface 1, and 10, 0 and 0 at interface 2. The cell is one of 48 networks that were annealed by switching bonds under a model of springs, with six H atoms on chosen sorts of site. The learned potential PET-MAD relaxed the lowest, and r²SCAN chose among eight for a low energy, a clean gap, a small field in the channel and a usual density. The cell was aged until 47 anneals and pushes with PET-MAD proposed nothing that r²SCAN put 0.01 eV lower. r²SCAN then relaxed its atoms and its period. A real interface has many local structures, and this is only one.", "method": "XPS binding energies by ΔSCF in VASP 6.6.1, with plane waves to 420 eV and PAW potentials, in the screened hybrid HSE06, the meta-GGA r²SCAN and the GGA PBEsol, each self-consistent. A binding energy is the total energy with one core electron taken from one atom, less the ground state's, with the atoms held. The valence electrons relax about the hole. The hole is spherical and has no spin, and the other core electrons are frozen, so there are no multiplets, spin–orbit splittings, satellites or widths. The structures were relaxed beforehand in our DFT code's HSE06. The runs have the one k-point (¼, ¼, ¼). The electron leaves the cell, and the hole's periodic images are removed by this study's own solution of Komsa and Pasquarello's model, with the layers' calculated optical permittivities. That leaves a lone hole at its nearest interface, with the thick layer on each side going on for ever, and with any layer of under 8.5 Å between them as it is. No layer has free carriers. The defect has the lowest form that a search found near its site, from starts that were built by rule or proposed by learned potentials. It's named as it was built, and its bonds show what it became. Only a few of the added and near atoms have a hole. Most near ones were picked for a bond to an added atom or for the largest change of their potential in our DFT code, so they aren't typical. Each charge has the spin that a search for lower electronic states found in our DFT code, and keeps it with the hole. Of the charges that stayed at the defect, those given are up to three that HSE06 has lowest as the Fermi level crosses the gap of Si, with the one at its top, and the neutral one of a bare O vacancy. None under −4 was tried, and those over +4 only for some impurities and added protons. The defect's own images are removed by that model too, with static permittivities, and its cell is lined up with the clean stack at the far atoms. The PAW files are H, O and Si_GW. VASP's warning from BRMIX comes once, as a charged cell's run starts from neutral atoms' densities, and is harmless there. Where mixing didn't settle, a run went on by direct minimisation, and any error from FEXCP is that first try's.", "known_errors": "Against measurements, this study's HSE06 values (r²SCAN's at metals) were off on average by 0.32 eV (28.4%) in 55 shifts of atoms at interfaces or defects (with the right sign in 50 of the 51 of 0.3 eV or more), 0.33 eV (12.1%) in 16 shifts between layers (with the right sign in 16 of the 16 of 0.3 eV or more) and 0.42 eV (42% of a typical shift of 1 eV) in 38 lines counted from another element's or from a metal's Fermi level. Our marks are 25% with nine right signs in ten for each of the first two groups, and 0.5 eV for the third. By those, the first misses. Without GeO₂'s values, whose miss led us to change Ge's PAW file, the first group was 0.29 eV (26.6%) off, and the first misses. 49 more measured values have no calculated one. A measured peak's assignment to a bonding is itself often inferred, and some were measured on another shell, as Ga's and Ge's 3d. Of the shifts in the first two groups, O's 12 were 0.50 eV (32.1%) off; Si's 36 were 0.20 eV (10.8%) off. As a test of the frozen core, HSE06's shifts between gas molecules were set against all-electron ΔSCF in PySCF: O 1s was, on average over 15 shifts, 0.02 eV (1%) off; Si 2p was, on average over 5 shifts, 0.26 eV (12%) too large. In r²SCAN, a cell of twice the area moved six shifts in three clean stacks by up to 0.04 eV (4% of a shift of 1 eV), and a 4 × 4 mesh of k-points by up to 0.01. A shift between two layers includes this model's interface dipole. Its error can only be judged from the band offsets, which have the functional's own error too. In our DFT code's HSE06 its barrier for holes from Si into amorphous SiO₂, as a mean over its interfaces, is 0.91 eV (20%) under the median of 4 laboratories' measurements. Over this study's defects the size checks average 0.02, 0.03 and 0.07 eV at charges 0, ±1 and ±2 (about 9, 3 and 6% of the initial-state changes), though far-reaching forms have none. At ±3 and ±4, where few have one, the correction for the defect's images averages 0.4 eV (25%). No higher charge has one, so those are the least sure. ", "conventions": "A shift is positive where the binding energy is higher, and counts from a layer's mean line in the clean stack: O 1s from that of the amorphous SiO₂ and Si 2p from that of the Si. A mean line is that of the layer's regular inner atoms, with their mean initial state and the mean screening of up to three of them. A shift's initial-state part is that of the core's Kohn–Sham level in the ground state, and its final-state part is the rest, which comes from how the hole is screened. Each binding energy is calculated as a difference from the same line in a gas, and put on an absolute scale by the measured O 1s at 539.9 eV in H₂O (as given in Huang, J. Chem. Theory Comput., 20, 7990, 2024) and Si 2p at 107.3 eV in SiH₄ (as given in Ozaki, arXiv:1607.05544, 2016). A shift uses no measured value. The valence edge of Si is its bulk's, at the layer's middle in the clean stack, in each functional's own bands, and a crystal's includes spin–orbit coupling. Its distance from this cell's last filled level is our DFT code's, with r²SCAN's for PBEsol. A measurement from the Fermi level is higher by that level's height over the edge. An IAO charge is an atom's charge in our DFT code's intrinsic atomic orbitals, in HSE06, without the hole. Atoms keep their numbers in the clean stack. A depth counts from the plane that divides two layers, which an interface's own atoms can lie on either side of. Both interfaces are Si(110) under SiO₂. Added atoms follow the last. A change is an atom's binding energy with the defect, less its own in the clean stack. Places in Å count from the defect's centre, with z across the layers. A size check is what a cell of twice the area, relaxed again, would add to a line's initial-state part, going by the potential at that atom in our DFT code's HSE06. The values don't include it.", "mean_lines_of_the_clean_stack": [{"line": "Si 2p", "layer": "Si", "inner_atoms": 72, "of_which_a_hole_counts_in_the_mean": 1, "shift_eV": "the zero", "Si 2p binding energy from the valence edge of Si, eV": {"HSE06": 99.14, "r²SCAN": 99.28, "PBEsol": 99.59}, "standard_deviation_of_their_initial_state_shifts_in_PBEsol_eV": 0.04, "slope_of_the_layer's_initial_state_shifts_along_z_in_PBEsol_eV_per_nm": 0.02, "part of the line that is screening by the other layers, in the continuum model, eV": 0.02}, {"line": "Si 2p", "layer": "amorphous SiO₂", "inner_atoms": 17, "of_which_a_hole_counts_in_the_mean": 3, "shift_eV": {"HSE06": 3.9, "r²SCAN": 4.02, "PBEsol": 3.65}, "Si 2p binding energy from the valence edge of Si, eV": {"HSE06": 103.04, "r²SCAN": 103.3, "PBEsol": 103.24}, "standard_deviation_of_their_initial_state_shifts_in_PBEsol_eV": 0.13, "slope_of_the_layer's_initial_state_shifts_along_z_in_PBEsol_eV_per_nm": 0.04, "part of the line that is screening by the other layers, in the continuum model, eV": -0.26}, {"line": "O 1s", "layer": "amorphous SiO₂", "inner_atoms": 34, "of_which_a_hole_counts_in_the_mean": 3, "shift_eV": "the zero", "O 1s binding energy from the valence edge of Si, eV": {"HSE06": 532.06, "r²SCAN": 532.38, "PBEsol": 532.55}, "standard_deviation_of_their_initial_state_shifts_in_PBEsol_eV": 0.11, "slope_of_the_layer's_initial_state_shifts_along_z_in_PBEsol_eV_per_nm": 0.04, "part of the line that is screening by the other layers, in the continuum model, eV": -0.22}], "the_same_atoms_in_the_clean_stack": [{"atom": "O231", "place": "0.9 Å into the amorphous SiO₂ from interface 2", "bonds_angstrom": {"Si145": 1.629, "Si5": 1.667}, "bond_angles_degrees": [127], "iao_charge": -0.9, "O 1s shift, eV": {"HSE06": -1.01, "r²SCAN": -1.02, "PBEsol": -1.03}, "parts_of_PBEsol's_shift_eV": {"initial_state": 0.03, "final_state": -1.06}}, {"atom": "Si5", "place": "0.7 Å into the Si from interface 2", "bonds_angstrom": {"O231": 1.667, "Si2": 2.347, "Si6": 2.352, "Si16": 2.393}, "iao_charge": 0.52, "Si 2p shift, eV": {"HSE06": 0.85, "r²SCAN": 0.86, "PBEsol": 0.75}, "parts_of_PBEsol's_shift_eV": {"initial_state": 0.39, "final_state": 0.36}}, {"atom": "Si145", "place": "2.3 Å into the amorphous SiO₂ from interface 2", "bonds_angstrom": {"O185": 1.598, "O218": 1.607, "O164": 1.62, "O231": 1.629}, "iao_charge": 1.82, "Si 2p shift, eV": {"HSE06": 3.43, "r²SCAN": 3.54, "PBEsol": 3.17}, "parts_of_PBEsol's_shift_eV": {"initial_state": 1.19, "final_state": 1.98}}], "with_the_defect": [{"charge": "+1", "net_spin_moment_mu_B": 0, "Fermi levels at which our DFT code's HSE06 has it lowest of the charges that stayed at the defect, in eV over the valence edge of Si where that layer comes nearest, in a gap of 1.13 eV": [0.0, 0.87], "place": "1.2 Å into the amorphous SiO₂ from interface 2", "new_bonds_angstrom": {"O231–H232": 0.97}, "atoms_with_a_hole": [{"atom": "O231", "which": "bonded to the added H", "place": "1.0 Å into the amorphous SiO₂ from interface 2", "bonds_angstrom": {"H232": 0.973, "Si145": 1.743, "Si5": 1.866}, "bond_angles_degrees": [116, 121, 124], "iao_charge": -0.73, "O 1s shift, eV": {"HSE06": 2.45, "r²SCAN": 2.34, "PBEsol": 2.09}, "parts_of_PBEsol's_shift_eV": {"initial_state": 2.94, "final_state": -0.85}, "change_eV": {"HSE06": 3.46, "r²SCAN": 3.36, "PBEsol": 3.11}, "parts_of_PBEsol's_change_eV": {"initial_state": 2.91, "final_state": 0.2}, "size_check_eV": 0.04}, {"atom": "Si5", "which": "2.5 Å from the defect's centre", "place": "0.8 Å into the Si from interface 2", "bonds_angstrom": {"O231": 1.866, "Si2": 2.344, "Si6": 2.356, "Si16": 2.375}, "iao_charge": 0.35, "Si 2p shift, eV": {"HSE06": 1.74, "r²SCAN": 1.64, "PBEsol": 1.43}, "parts_of_PBEsol's_shift_eV": {"initial_state": 1.31, "final_state": 0.12}, "change_eV": {"HSE06": 0.89, "r²SCAN": 0.77, "PBEsol": 0.68}, "parts_of_PBEsol's_change_eV": {"initial_state": 0.92, "final_state": -0.24}, "size_check_eV": 0.04}, {"atom": "Si145", "which": "2.3 Å from the defect's centre", "place": "2.3 Å into the amorphous SiO₂ from interface 2", "bonds_angstrom": {"O185": 1.573, "O218": 1.578, "O164": 1.598, "O231": 1.743}, "iao_charge": 1.84, "Si 2p shift, eV": {"HSE06": 4.85, "r²SCAN": 4.91, "PBEsol": 4.43}, "parts_of_PBEsol's_shift_eV": {"initial_state": 2.45, "final_state": 1.98}, "change_eV": {"HSE06": 1.42, "r²SCAN": 1.37, "PBEsol": 1.26}, "parts_of_PBEsol's_change_eV": {"initial_state": 1.26, "final_state": 0.0}, "size_check_eV": 0.05}], "near_atoms_angstrom": {"H232": [0.0, 0.0, 0.0], "O231": [-0.87, 0.38, 0.21], "Si145": [-1.82, 0.89, -1.16], "O213": [1.21, 1.08, -1.84], "Si5": [-1.47, 0.48, 1.97], "O212": [0.63, -1.99, -1.46], "O216": [2.28, -1.17, 0.35], "O164": [-1.11, 0.29, -2.46], "Si152": [2.2, -1.94, -1.09], "O221": [2.19, 2.32, 0.3], "O188": [-0.43, -3.15, 0.62], "O185": [-1.82, 2.46, -1.1], "Si149": [0.24, 0.95, -3.15], "Si148": [2.44, 1.97, -1.27], "Si143": [-0.31, -3.24, -0.98], "O218": [-3.28, 0.34, -0.92], "Si16": [0.17, 0.53, 3.69]}, "PBEsol's initial-state changes of the near atoms' lines, with no hole, eV": {"O231 1s": 2.91, "Si145 2p": 1.26, "O213 1s": 0.71, "Si5 2p": 0.92, "O212 1s": 0.6, "O216 1s": 0.55, "O164 1s": 0.98, "Si152 2p": 0.49, "O221 1s": 0.39, "O188 1s": 0.4, "O185 1s": 0.87, "Si149 2p": 0.67, "Si148 2p": 0.43, "Si143 2p": 0.41, "O218 1s": 0.9, "Si16 2p": 0.44}}, {"charge": "−1", "net_spin_moment_mu_B": 0, "Fermi levels at which our DFT code's HSE06 has it lowest of the charges that stayed at the defect, in eV over the valence edge of Si where that layer comes nearest, in a gap of 1.13 eV": [0.88, 1.13], "place": "0.1 Å into the Si from interface 2", "new_bonds_angstrom": {"Si5–H232": 1.52}, "atoms_with_a_hole": [{"atom": "O231", "which": "2.3 Å from the defect's centre", "place": "1.2 Å into the amorphous SiO₂ from interface 2", "bonds_angstrom": {"Si145": 1.593, "Si5": 1.72}, "bond_angles_degrees": [131], "iao_charge": -0.94, "O 1s shift, eV": {"HSE06": -2.31, "r²SCAN": -2.28, "PBEsol": -2.14}, "parts_of_PBEsol's_shift_eV": {"initial_state": -1.04, "final_state": -1.1}, "change_eV": {"HSE06": -1.31, "r²SCAN": -1.26, "PBEsol": -1.12}, "parts_of_PBEsol's_change_eV": {"initial_state": -1.07, "final_state": -0.05}, "size_check_eV": 0.0}, {"atom": "Si5", "which": "bonded to the added H", "place": "0.4 Å into the Si from interface 2", "bonds_angstrom": {"H232": 1.519, "O231": 1.72, "Si2": 2.357, "Si6": 2.424, "Si16": 2.44}, "iao_charge": 0.48, "Si 2p shift, eV": {"HSE06": -0.1, "r²SCAN": -0.05, "PBEsol": -0.09}, "parts_of_PBEsol's_shift_eV": {"initial_state": -0.46, "final_state": 0.37}, "change_eV": {"HSE06": -0.95, "r²SCAN": -0.92, "PBEsol": -0.84}, "parts_of_PBEsol's_change_eV": {"initial_state": -0.85, "final_state": 0.01}, "size_check_eV": -0.02}, {"atom": "Si145", "which": "3.4 Å from the defect's centre", "place": "2.5 Å into the amorphous SiO₂ from interface 2", "bonds_angstrom": {"O231": 1.593, "O185": 1.608, "O218": 1.618, "O164": 1.632}, "iao_charge": 1.81, "Si 2p shift, eV": {"HSE06": 2.67, "r²SCAN": 2.81, "PBEsol": 2.51}, "parts_of_PBEsol's_shift_eV": {"initial_state": 0.57, "final_state": 1.94}, "change_eV": {"HSE06": -0.76, "r²SCAN": -0.73, "PBEsol": -0.66}, "parts_of_PBEsol's_change_eV": {"initial_state": -0.62, "final_state": -0.04}, "size_check_eV": 0.0}], "near_atoms_angstrom": {"H232": [0.0, 0.0, 0.0], "Si5": [-1.31, -0.7, 0.33], "O231": [-1.45, -1.18, -1.31], "O221": [2.05, 1.1, -1.01], "Si16": [-0.13, -0.77, 2.47], "Si23": [1.34, 1.11, 2.37], "Si2": [-2.76, 1.11, 0.77], "Si1": [2.83, 1.13, 0.46], "O213": [0.94, -0.22, -3.13], "Si145": [-2.16, -0.49, -2.56], "O185": [-2.08, 1.12, -2.47], "Si148": [2.19, 0.64, -2.55], "O216": [2.12, -2.51, -0.96], "O198": [-1.16, 3.15, -1.06], "Si10": [-1.59, 3.11, 0.56], "Si13": [1.33, -2.63, 2.44], "Si6": [-2.78, -2.59, 0.66]}, "PBEsol's initial-state changes of the near atoms' lines, with no hole, eV": {"Si5 2p": -0.85, "O231 1s": -1.07, "O221 1s": -0.3, "Si16 2p": -0.82, "Si23 2p": -0.39, "Si2 2p": -0.46, "Si1 2p": -0.26, "O213 1s": -0.24, "Si145 2p": -0.62, "O185 1s": -0.34, "Si148 2p": -0.23, "O216 1s": -0.25, "O198 1s": -0.33, "Si10 2p": -0.36, "Si13 2p": -0.35, "Si6 2p": -0.4}}], "agreement_of_the_functionals_on_the_changes": {"margin": 0.1, "all methods": {"on_each_atom's_sign": {"agree": 6, "disagree": 0}, "on_each_pair's_order": {"agree": 15, "disagree": 0}}, "r²SCAN against HSE06": {"on_each_atom's_sign": {"agree": 6, "disagree": 0}, "on_each_pair's_order": {"agree": 15, "disagree": 0}, "mean_difference": -0.0267, "mean_absolute_difference_as_percent_of_the_mean_size": 4.3, "mean_absolute_difference_in_changes_between_atoms_as_percent_of_their_mean_size": 4.0}, "PBEsol against HSE06": {"on_each_atom's_sign": {"agree": 6, "disagree": 0}, "on_each_pair's_order": {"agree": 15, "disagree": 0}, "mean_difference": -0.0533, "mean_absolute_difference_as_percent_of_the_mean_size": 12.7, "mean_absolute_difference_in_changes_between_atoms_as_percent_of_their_mean_size": 12.0}}, "median minutes for one hole on 32 CPUs, with each functional starting from the last one's orbitals": {"PBEsol": 3.0, "r²SCAN": 3.8, "HSE06": 13.1}, "run_times": ["single points of the ground state in VASP, in PBEsol, then r²SCAN, then HSE06, 3 runs (231 to 232 atoms): 1,434 to 2,238 s each on 32 vCPUs (AMD EPYC, Intel Xeon).", "single points with a core hole in VASP, in PBEsol, then r²SCAN, then HSE06, 16 runs (231 to 232 atoms): 803 to 1,592 s each on 32 vCPUs (AMD EPYC, Intel Xeon)."]}